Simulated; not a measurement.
{"formula": "TiCr", "space_group": "P6_3/mmc", "property": "orbital make-up of the electronic states", "method": {"name": "r²SCAN, with Löwdin's projections of the states", "program": "our DFT code", "known_error": "In our tests on 61 crystals, our DFT code and VASP agreed within 0.05 eV on a centre and 1 point on a share nine times in ten, but another choice of orbitals often changes a share by 10 to 60% of itself, and typically moves a centre by 0.1 eV, or by 0.3 for an early metal's d and 0.7 for a metal's p."}, "notes": ["Our DFT code projects the states on free atoms' orbitals, made orthogonal by Löwdin's method, and our own script averages over energy, so counts and shares are approximate.", "A shell's centre is the mean energy of the middle 80% of its filled states, over all its element's atoms, and its marks are the means around their 10% and 90% points. Its count includes its share of the bonds, so a formally empty shell has one too.", "Energies are from the Fermi level, and states are counted down to −17 eV. A shell may have gaps between its marks, so its centre is a mean and needn't be a level. Weight in a distant band can pull a mark far out, and the centre too.", "Densities of states are of both spins, and are converged to about 5%, except beside narrow peaks and in dips. Those at the Fermi level are averaged over about 0.1 eV, so beside a steep edge they take in its tail.", "The rest of the states lies in shells that aren't named, such as most elements' outer s, or in no orbital, as between the atoms. Most metals' empty p shells aren't projected on, so their neighbours' counts and shares take in part of that weight.", "The remaining notes are on the crystal's structure and ground state.", "r²SCAN puts the magnetic metals Cr, Fe and Co too low in energy beside many of their compounds, so one that has been made can seem unstable, most of all where that element is among its competing phases.", "r²SCAN can give a metal moments that are too large, or that the real one lacks, and can choose the wrong order."], "caution": "The crystal's structure or ground state is in some doubt; see the notes after the results.", "values": {"filled_shells": {"Ti 3d": {"electrons_per_atom": 2.9, "centre_eV": -1.21, "lower_mark_eV": -3.0, "upper_mark_eV": -0.3}, "Cr 3d": {"electrons_per_atom": 5.1, "centre_eV": -1.82, "lower_mark_eV": -3.1, "upper_mark_eV": -0.5}}, "states_at_the_fermi_level_per_eV_per_atom": 0.4, "mean_states_per_eV_per_atom_in_ranges_from_the_fermi_level": {"−1.5 to 0 eV": 1.38, "−0.3 to 0 eV": 1.13, "0 to 0.3 eV": 0.67, "0 to 1.5 eV": 1.02}, "shares_at_the_fermi_level_percent": {"Ti 3d": 57, "Cr 3d": 29, "the rest": 14}, "states_at_the_fermi_level_per_eV_per_atom_of_its_element": {"Ti 3d": 0.46, "Cr 3d": 0.23}}, "structure": {"cell": {"a": 5.07, "c": 8.153}, "sites": [["Ti", "2a", 0, 0, 0], ["Ti", "4f", "1/3", "2/3", 0.0624], ["Cr", "6h", 0.8249, 0.6498, 0.25]], "relaxed_in": "r²SCAN", "starting_structure": "a calculated one from the Open Quantum Materials Database"}, "ground_state": {"method": "r²SCAN", "program": "our DFT code", "energy_above_hull_meV_per_atom": 159, "magnetic_order": "antiferromagnetic"}, "notes_on_the_results": {"notes": ["Within 1.5 eV of the Fermi level the density of states, per eV and atom and averaged over about 0.1 eV, is highest (1.90) at −0.55 eV. Within 1.5 eV of the Fermi level it is lowest (0.39) at +0.05 eV.", "The remaining notes are on the crystal's structure and ground state.", "A non-collinear magnetic order, of which none was calculated, is likely to be lower.", "In its magnetic order, a distortion strains the crystal by up to 0.7% and shifts atoms by up to 0.07 Å, which is averaged out in the structure that is given."]}, "run_times": {"this_property": ["Our DFT code, r²SCAN single point with density of states (12 atoms, 320 k-points, 1,800-point k-mesh for the density of states, spin-polarised): 4.5 min on 16 vCPUs (Intel Xeon)."]}}